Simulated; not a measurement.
{"formula": "MnGeO3", "space_group": "R-3", "property": "Bader charges", "method": {"name": "r²SCAN+U (U = 1.7 eV on Mn), with Bader's analysis of the density", "program": "our DFT code", "known_error": "In our tests on over 100 crystals, our DFT code's and VASP's mean charges of an element differed by 0.01 e in the median, and by about 0.3 e at most, in perchlorates, where our DFT code's match a calculation with all the electrons."}, "notes": ["A Bader charge is not an oxidation state: in a salt it's usually smaller, and in an alloy it also counts how the atoms share the space.", "Our own script averages the atoms' charges, and gives any maximum of the density on a bond between two like atoms of a non-metal or metalloid to those atoms.", "The remaining notes are on the crystal's structure and ground state.", "The measured crystal that matches it was made under high pressure, and may be only metastable at normal pressure.", "In our tests on oxides of divalent Mn or Ni, the gap in r²SCAN with a U was mostly too narrow, by up to 1.8 eV.", "r²SCAN+U can choose the wrong magnetic order, or give one to a crystal that really has none."], "values": {"mean_charges_e": {"Mn": 1.54, "Ge": 2.51, "O": -1.35}, "mean_basin_volumes_Å3": {"Mn": 10.0, "Ge": 6.2, "O": 12.0}}, "structure": {"cell": {"a": 5.021, "c": 14.395}, "sites": [["Mn", "6c", 0, 0, 0.1363], ["Ge", "6c", 0, 0, 0.3427], ["O", "18f", 0.0128, 0.3824, 0.9261]], "relaxed_in": "r²SCAN+U (U = 1.7 eV on Mn)", "starting_structure": "a measured one from the Crystallography Open Database"}, "ground_state": {"method": "r²SCAN+U", "program": "our DFT code", "energy_above_hull_meV_per_atom": 0, "magnetic_order": "antiferromagnetic"}, "run_times": {"this_property": ["Our DFT code, r²SCAN+U single point with Bader charges (10 atoms, 432 k-points, spin-polarised): 13 s on 16 vCPUs (AMD EPYC)."]}}